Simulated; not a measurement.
{"formula": "La2Si2O7", "space_group": "P1", "property": "vacancy", "of": {"defect": "O vacancy", "site": ["O", "1a", 0.3205, 0.8202, 0.2652], "charge": 0}, "method": {"name": "r²SCAN supercell, relaxed in a fixed cell", "program": "dft", "known_error": "In 25 pure metals the vacancy's energy was 0.3 eV from the measured one on average and up to 1.1 eV off, and O's in twelve oxides 0.8 eV and up to 1.9; no alloy or metallic compound was checked, and of magnetic compounds only two oxides, whose O vacancies were 0.3 and 0.9 eV too high."}, "notes": ["It is in a supercell of 110 atoms that repeats every 10.1 Å.", "In the compound the chemical potential of O is at most its element's, and wherever it is lower, the vacancy costs less by as much.", "Only the neutral defect was calculated, though in a crystal with a gap a charged one may cost less.", "An element's sites are numbered in the order in which the structure lists them.", "The remaining notes are on the crystal's structure and ground state.", "The gap in r²SCAN is typically 20 to 30% too narrow, by our tests."], "caution": "The crystal's structure or ground state is in some doubt; see the notes after the results.", "structure": {"cell": {"a": 6.768, "b": 6.952, "c": 6.988, "alpha": 63.68, "beta": 88.03, "gamma": 88.82}, "sites": [["La", "1a", 0, 0, 0], ["La", "1a", 0.0624, 0.5271, 0.481], ["La", "1a", 0.3081, 0.003, 0.4921], ["La", "1a", 0.5745, 0.4412, 0.8538], ["Si", "1a", 0.1111, 0.4818, 0.9661], ["Si", "1a", 0.4614, 0.8725, 0.0539], ["Si", "1a", 0.5766, 0.4371, 0.3561], ["Si", "1a", 0.8082, 0.0183, 0.497], ["O", "1a", 0.0267, 0.6077, 0.0987], ["O", "1a", 0.2397, 0.6227, 0.7421], ["O", "1a", 0.2565, 0.2794, 0.0967], ["O", "1a", 0.3138, 0.9631, 0.857], ["O", "1a", 0.3205, 0.8202, 0.2652], ["O", "1a", 0.3667, 0.3552, 0.4779], ["O", "1a", 0.5556, 0.6257, 0.107], ["O", "1a", 0.6385, 0.0407, 0.01], ["O", "1a", 0.6437, 0.8488, 0.6441], ["O", "1a", 0.6755, 0.2317, 0.3233], ["O", "1a", 0.7085, 0.5079, 0.4982], ["O", "1a", 0.9316, 0.3906, 0.874], ["O", "1a", 0.9541, 0.9165, 0.3747], ["O", "1a", 0.9636, 0.1155, 0.6073]], "relaxed_in": "r²SCAN", "starting_structure": "a guess, made by putting other elements into another crystal's structure, and relaxing or resizing it with learned potentials"}, "values": {"formation_energy_with_its_atom_put_in_its_element_eV": 6.09, "the_same_with_no_atom_moved_eV": 6.4, "element_as": "O₂ molecules", "change_of_net_moment_muB": 0.0}, "ground_state": {"method": "r²SCAN", "program": "dft", "energy_above_hull_meV_per_atom": 18, "magnetic_order": "none"}, "notes_on_the_results": {"notes": ["Of the sites that DFT relaxed, the cheapest is O5.", "Relaxing moves the nearest atom, Si, by 0.20 Å inwards.", "The crystal's gap in r²SCAN is 4.99 eV, and the vacancy leaves 2.0 electrons in it, about 2.1 eV above the valence band.", "A learned potential (PET-OMat) gave DFT its first guess. It also pushed the atoms around this vacancy to look for other minima, and the lowest that it reached in that way led DFT to a higher form. DFT also started from the undistorted crystal, and that gave the form that counts. Also relaxed: O5 from a pushed guess, 1.64 eV higher (its largest move is Si's 1.09 Å, its shortest new contact is O–Si at 1.71 Å and its highest filled level lies about 4.5 eV above the valence band). Further sites were relaxed only with that potential, which can't rule out O11, O4, O6 and 10 more.", "The remaining notes are on the crystal's structure and ground state.", "The crystal lies 18 meV per atom above another structure of this formula, in space group P4_1."]}, "run_times": {"this_property": ["The learned potential PET-OMat, relaxations of a supercell with a vacancy (109 atoms, 14 defect positions): 4.5 min on 16 vCPUs (AMD EPYC).", "r²SCAN relaxation in a fixed cell, 4 runs (6 k-points): from 54 s (110 atoms, 6 steps) to 8.5 min (109 atoms, spin-polarised, 13 steps) on 16 vCPUs (AMD EPYC), summing to 13 min.", "r²SCAN single point, 9 runs: from 13 s (22 atoms, 60 k-points) to 2.8 min (109 atoms, 6 k-points, spin-polarised) on 16 vCPUs (AMD EPYC), summing to 11 min.", "r²SCAN single point (22 atoms, 30 k-points): 21 s on 4 vCPUs (AMD EPYC).", "Together these used 7.5 vCPU-hours.", "Its runs, timed or not, include those on the perfect crystal, but not any shared ones behind its element's energy."]}}